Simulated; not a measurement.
{"material": "amorphous Hf₅₆Ba₄₄ oxynitride with 33% N", "family": "amorphous high-κ oxides", "design": {"base": "Hf", "second": "Ba", "second_percent": 44, "third": null, "third_percent": 0, "fourth": null, "fourth_percent": 0, "nitrogen": 33}, "nominal_atomic_percent": {"Ba": 18.81, "Hf": 23.94, "N": 18.89, "O": 38.36}, "method": "One cell of this glass, which learned potentials quenched from the melt and DFT then relaxed. One cell's values scatter about the glass's. Springs kept the hot anions from pairing. So fast a quench leaves more disorder than a real glass has, and the composition may really crystallise or unmix. VASP then calculated the cells in r²SCAN+rVV10 at one k-point, without spin. A cell counts as relaxed if no force is over 0.15 eV/Å. A learned potential proposes how the ions follow a strain or a field, and directions in which it slides are pinned. That can leave one cell's modulus a fifth too high. The moduli are Voigt's averages, an upper bound. Neighbours are counted within 1.32 times the cation's usual distance to its three nearest anions, and their means are over the cations. The mean bond length averages each kind of bond's median. The formation energy is from the elements' crystals and molecules, whose runs had their own cutoff and k-meshes, with no correction. The electrons' responses are plain r²SCAN's. The spectrum is of independent electrons on a finer mesh, with the empty bands raised by HSE06's shift. Tauc's line is fitted where α is 30,000 to 200,000 per cm, and no gap is given where it ends well below the cells' lowest transitions. The index is at 633 nm, from ε∞ in a finite field, with that spectrum's dispersion.", "check_against_measurements": {"summary": "Against measurements on dense films and bulk glasses of oxides and oxynitrides, this method's mean error, and its root-mean-square error in a change, were: density 1% low and 5% (45 cases); Young's modulus 18% low and 21% (29 cases); index 1% high and 3% (34 cases); dielectric constant κ 3% low and 37% (76 cases); Tauc gap 13% low and 23% (31 cases, and 1 with no value). Over amorphous materials of all sorts, they were 1% high and 2% for 50 bond lengths, and 1% high and 13% for 53 coordination numbers. No formation energy or thermal conductivity was compared.", "properties": {"density": {"bar": "met", "least_change_taken_as_resolved": "12%"}, "Young's modulus": {"bar": "missed, with an error in a change of 21% (23% among films), against a bar of 11% and 64% for predicting no change", "least_change_taken_as_resolved": "26%"}, "refractive index": {"bar": "missed, with an error in a change of 4.1% among films, against a bar of 3.5% and 19% for predicting no change", "least_change_taken_as_resolved": "7%"}, "dielectric constant κ": {"bar": "missed, with an error in a change of 37% (45% among films), against a bar of 15% and 90% for predicting no change", "least_change_taken_as_resolved": "57%"}, "Tauc gap": {"bar": "missed, with an error in a change of 23%, against a bar of 9% and 39% for predicting no change", "least_change_taken_as_resolved": "26%"}, "mean bond length": {"bar": "missed, with an error in a change of 2.7% among films, against a bar of 2% and 22% for predicting no change", "least_change_taken_as_resolved": "4%"}, "mean coordination number": {"bar": "missed, with an error in a change of 13% (15% among films), against a bar of 10% and 69% for predicting no change", "least_change_taken_as_resolved": "17%"}}}, "atoms_in_the_cell": {"Ba": 19, "Hf": 25, "N": 20, "O": 39}, "density_g_per_cm3": 7.349, "youngs_modulus_gpa": 69.918, "mean_coordination": 5.705, "mean_bond_length_angstrom": 2.427, "formation_energy_ev_per_atom": -2.766, "bulk_modulus_gpa": 69.483, "shear_modulus_gpa": 26.24, "failures": [], "structure_from_the_learned_potential": {"cubic_cell_side_angstrom": 12.169, "positions_angstrom": {"Ba": [[8.379, 6.468, 4.151], [6.892, 10.234, 2.9], [5.1, 2.256, 2.502], [10.765, 4.239, 3.012], [6.392, 0.404, 11.848], [11.166, 0.515, 9.05], [8.379, 3.557, 11.913], [10.633, 9.452, 3.527], [5.984, 6.461, 0.927], [1.706, 0.846, 11.862], [4.446, 11.49, 5.439], [2.726, 4.718, 1.252], [9.561, 3.713, 7.113], [0.708, 7.607, 0.858], [2.302, 1.679, 7.432], [7.677, 6.575, 8.294], [6.505, 1.3, 8.042], [1.452, 11.449, 2.641], [8.777, 10.487, 6.697]], "Hf": [[10.98, 7.301, 6.445], [4.532, 7.349, 9.813], [4.789, 3.905, 10.768], [1.497, 3.823, 10.142], [1.201, 9.683, 10.243], [5.988, 4.055, 5.43], [11.055, 5.482, 10.072], [10.673, 8.414, 9.619], [0.455, 4.682, 6.036], [9.456, 7.192, 0.977], [10.392, 0.897, 2.43], [1.07, 10.331, 7.234], [3.203, 5.215, 4.737], [10.364, 10.568, 0.002], [1.586, 2.363, 3.798], [7.976, 0.96, 4.372], [1.535, 8.221, 5.098], [4.387, 7.941, 6.348], [1.212, 6.921, 8.399], [3.657, 8.669, 3.096], [3.579, 9.811, 0.152], [7.391, 9.592, 10.335], [4.068, 4.905, 7.824], [4.115, 11.002, 9.443], [10.934, 1.047, 5.47]], "N": [[1.356, 4.418, 4.056], [3.572, 9.12, 10.334], [1.692, 9.04, 3.197], [11.339, 10.331, 10.445], [10.114, 7.059, 11.142], [2.731, 9.358, 6.332], [0.185, 8.91, 8.296], [11.97, 1.474, 3.574], [0.582, 4.963, 8.684], [4.754, 4.415, 3.764], [11.301, 11.916, 1.107], [9.76, 11.915, 4.171], [10.77, 5.468, 5.548], [0.877, 6.716, 6.35], [1.681, 10.122, 0.1], [3.254, 6.8, 8.247], [6.238, 11.045, 9.69], [10.559, 6.737, 8.36], [1.912, 11.16, 8.97], [3.261, 7.182, 4.48]], "O": [[5.218, 3.311, 7.074], [5.549, 3.956, 0.463], [6.461, 2.252, 4.769], [7.998, 8.193, 1.989], [2.989, 3.212, 11.56], [10.745, 6.733, 2.372], [0.689, 7.609, 10.391], [6.099, 2.425, 10.347], [7.611, 4.986, 6.023], [7.38, 0.642, 2.502], [2.61, 4.291, 6.478], [8.308, 10.606, 11.828], [4.043, 5.956, 11.237], [3.753, 7.955, 1.239], [2.724, 1.143, 4.833], [9.768, 2.47, 1.463], [9.445, 2.396, 4.675], [7.016, 11.686, 5.381], [9.713, 4.109, 9.793], [4.906, 5.878, 6.162], [12.165, 11.97, 6.64], [0.78, 2.057, 9.837], [9.305, 8.205, 5.646], [6.386, 7.908, 10.74], [0.343, 4.763, 11.512], [10.674, 8.986, 1.036], [4.276, 10.488, 2.128], [2.425, 2.151, 2.044], [9.537, 0.921, 7.056], [8.413, 5.511, 1.256], [12.023, 2.707, 6.281], [5.543, 5.293, 9.256], [5.606, 8.18, 7.928], [4.016, 11.698, 11.37], [4.348, 0.06, 7.842], [8.818, 9.135, 9.018], [3.331, 3.595, 9.148], [11.986, 9.185, 5.61], [5.208, 8.981, 4.692]]}}, "structure_relaxed_by_dft": {"cubic_cell_side_angstrom": 12.169, "positions_angstrom": {"Ba": [[8.356, 6.424, 4.123], [6.867, 10.186, 2.959], [5.107, 2.261, 2.442], [10.744, 4.238, 3.019], [6.425, 0.411, 11.862], [11.199, 0.526, 9.052], [8.336, 3.575, 11.921], [10.619, 9.416, 3.534], [6.001, 6.493, 0.897], [1.754, 0.826, 11.844], [4.473, 11.499, 5.425], [2.744, 4.748, 1.256], [9.519, 3.693, 7.13], [0.706, 7.598, 0.865], [2.328, 1.681, 7.454], [7.677, 6.619, 8.238], [6.53, 1.284, 8.01], [1.486, 11.452, 2.638], [8.865, 10.504, 6.699]], "Hf": [[10.938, 7.273, 6.431], [4.555, 7.373, 9.779], [4.807, 3.927, 10.749], [1.523, 3.834, 10.162], [1.229, 9.669, 10.245], [5.949, 4.055, 5.415], [11.074, 5.476, 10.085], [10.687, 8.416, 9.625], [0.438, 4.669, 6.045], [9.474, 7.195, 0.97], [10.445, 0.885, 2.418], [1.083, 10.365, 7.253], [3.183, 5.227, 4.75], [10.391, 10.594, 0.013], [1.618, 2.368, 3.804], [7.96, 0.955, 4.326], [1.491, 8.25, 5.117], [4.335, 7.932, 6.359], [1.225, 6.927, 8.388], [3.639, 8.652, 3.11], [3.598, 9.793, 0.161], [7.417, 9.606, 10.329], [4.067, 4.896, 7.816], [4.152, 10.98, 9.44], [10.931, 1.081, 5.478]], "N": [[1.331, 4.42, 4.074], [3.558, 9.113, 10.331], [1.661, 9.031, 3.2], [11.353, 10.315, 10.468], [10.115, 7.059, 11.139], [2.714, 9.391, 6.324], [0.218, 8.927, 8.312], [11.985, 1.513, 3.579], [0.597, 4.97, 8.704], [4.7, 4.41, 3.731], [11.39, 11.958, 1.061], [9.764, 11.918, 4.11], [10.732, 5.442, 5.545], [0.833, 6.71, 6.36], [1.702, 10.113, 0.11], [3.273, 6.82, 8.193], [6.271, 11.059, 9.672], [10.557, 6.73, 8.359], [1.925, 11.181, 8.992], [3.215, 7.198, 4.536]], "O": [[5.156, 3.275, 7.031], [5.592, 4.002, 0.439], [6.488, 2.287, 4.728], [8.01, 8.195, 1.971], [3.027, 3.225, 11.577], [10.771, 6.733, 2.369], [0.656, 7.596, 10.367], [6.135, 2.449, 10.332], [7.57, 4.988, 6.027], [7.185, 0.555, 2.527], [2.569, 4.301, 6.496], [8.344, 10.635, 11.805], [4.061, 5.96, 11.194], [3.737, 7.924, 1.256], [2.725, 1.128, 4.856], [9.603, 2.415, 1.537], [9.425, 2.387, 4.73], [7.054, 11.723, 5.427], [9.759, 4.072, 9.832], [4.877, 5.858, 6.141], [12.146, 11.969, 6.633], [0.826, 2.065, 9.84], [9.249, 8.169, 5.626], [6.396, 7.921, 10.732], [0.367, 4.789, 11.529], [10.688, 8.996, 1.045], [4.23, 10.463, 2.151], [2.44, 2.145, 2.044], [9.562, 0.916, 7.082], [8.446, 5.51, 1.299], [12.014, 2.698, 6.31], [5.558, 5.298, 9.218], [5.589, 8.2, 7.931], [4.066, 11.66, 11.38], [4.361, 0.052, 7.841], [8.833, 9.14, 9.013], [3.341, 3.597, 9.156], [11.924, 9.175, 5.642], [5.173, 8.974, 4.686]]}}, "run_times": ["melt and quench on the learned potential PET-MAD-S 1.6 (with VASP's single points, to correct its pressure), 6 runs (96 to 103 atoms): 4,354 to 11,588 s each on 4 vCPUs (AMD EPYC, Intel Xeon).", "r²SCAN+rVV10 relaxation in VASP, 6 runs (96 to 103 atoms): 647 to 1,199 s each on 16 vCPUs (AMD EPYC).", "r²SCAN response to a field in VASP, 4 runs (96 to 103 atoms): 2,069 to 4,391 s each on 16 vCPUs (AMD EPYC, Intel Xeon).", "r²SCAN+rVV10 force constants in VASP, 4 runs (96 to 103 atoms): 705 to 1,352 s each on 16 vCPUs (AMD EPYC, Intel Xeon).", "r²SCAN+rVV10 elastic constants in VASP, 6 runs (96 to 103 atoms): 1,520 to 3,340 s each on 16 vCPUs (AMD EPYC, Intel Xeon).", "HSE06 levels in VASP, 4 runs (96 to 103 atoms): 320 to 754 s each on 16 vCPUs (AMD EPYC).", "r²SCAN optical spectrum in VASP, 4 runs (96 to 103 atoms): 841 to 2,044 s each on 16 vCPUs (AMD EPYC, Intel Xeon)."]}